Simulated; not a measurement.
{"formula": "ZrCo5Zn7", "space_group": "Imm2", "property": "relaxed structure and formation energy", "method": {"name": "r²SCAN", "program": "dft", "known_error": "On magnetic metals in our tests, it missed measured formation enthalpies by 0.08 eV per atom and volumes by 2% on average. Its competing phases and elements may have used any of our builds. Put on one zero, their energies agreed within 0.13 meV per atom in nine of ten, but about one magnetic run in fifty ended in another state."}, "notes": ["A learned potential took the relaxation's first steps, and DFT finished it. No distortion of lower symmetry was looked for, except any that an order of spins or orbitals brings, so the crystal may be unstable against one.", "The hull is built from a list of measured and predicted phases of these elements, in the same method. Most of those were relaxed by a learned potential and then loosely by DFT, which in a few left the potential's cell as it was.", "In our tests the cohesive energies of 22 transition metals missed by 0.4 eV per atom on average, and a compound carries its elements' errors in proportion.", "The states at the Fermi level are averaged over about 0.1 eV.", "A label such as Co1 counts that element's sites, in the structure's order.", "The formation energy is relative to ω-Zr (lower in r²SCAN than its usual form), ferromagnetic fcc Co (lower in r²SCAN than its usual form) and hcp Zn.", "Our list of phases has no other structure of this formula, so none was compared.", "r²SCAN puts the magnetic metals Cr, Fe and Co too low in energy beside many of their compounds, so one that has been made can seem unstable, most of all where that element is among its competing phases. In our tests, the formation energies of CoSb, Co₂P, Zr₂Co, HfCo₂, FeGe, FeSi and Cr₃Si lay about 0.1 to 0.2 eV per atom above measured ones, but those of Pt's alloys with Cr or Fe (CrPt₃, FePt, FePt₃ and Fe₃Pt) lay about as far below.", "r²SCAN can give a metal moments that are too large, or that the real one lacks, and can choose the wrong order."], "values": {"formation_energy_eV_per_atom": -0.126, "energy_above_hull_meV_per_atom": 21, "cohesive_energy_eV_per_atom": 3.17, "band_gap_eV": 0.0, "states_at_fermi_level_per_eV_per_atom": 0.47, "unenhanced_sommerfeld_coefficient_mJ_per_K2_per_mol_of_atoms": 1.11, "density_g_per_cm3": 8.07, "volume_Å3_per_atom": 13.35, "magnetic_order": "ferromagnetic", "kind_of_order_is_decided_in_this_method": true, "net_moment_μB_per_formula_unit": 7.91, "dimensions_of_bonding": 3, "is_polar": true, "nearest_neighbours_Å": {"Co–Co": 2.38, "Co–Zn": 2.45, "Zn–Zn": 2.55, "Zr–Zn": 2.79}, "neighbours": {"Zr": "10 Zn at 2.79 to 3.21 Å and 6 Co (2 at 2.95 and 4 at 3.00 Å)", "Co1": "4 Co at 2.39 Å, 6 Zn (2 at 2.62, 2 at 2.64 and 2 at 2.65 Å) and 2 Zr at 2.95 Å [distorted icosahedron]", "Co2": "3 Co (1 at 2.38, 1 at 2.39 and 1 at 2.45 Å), 7 Zn at 2.45 to 2.58 Å and 1 Zr at 3.00 Å", "Zn1": "9 Zn at 2.55 to 3.17 Å, 4 Co at 2.56 Å and 1 Zr at 2.96 Å", "Zn2": "6 Co (4 at 2.56 and 2 at 2.65 Å), 7 Zn (3 at 2.74 and 4 at 2.99 Å) and 1 Zr at 2.79 Å", "Zn3": "4 Co at 2.50 Å, 6 Zn (2 at 2.55, 2 at 2.56 and 2 at 2.75 Å) and 2 Zr at 3.21 Å", "Zn4": "5 Co (2 at 2.45, 2 at 2.49 and 1 at 2.64 Å), 5 Zn at 2.56 to 2.91 Å and 2 Zr at 3.00 Å", "Zn5": "5 Co (2 at 2.56, 2 at 2.58 and 1 at 2.62 Å), 8 Zn at 2.65 to 3.17 Å and 1 Zr at 2.92 Å"}, "lowest_mixture_of_other_formulas": [{"formula": "ZrCo2Zn20", "space_group": "Fd-3m", "share_of_atoms": 0.619, "formation_energy_eV_per_atom": -0.161, "structure_is_from": "the Materials Project"}, {"formula": "Zr6Co23", "space_group": "Fm-3m", "share_of_atoms": 0.242, "formation_energy_eV_per_atom": -0.195, "structure_is_from": "the Materials Project"}, {"formula": "Co", "share_of_atoms": 0.139}], "energy_above_that_mixture_meV_per_atom": 21}, "structure": {"cell": {"a": 4.825, "b": 8.464, "c": 8.497}, "sites": [["Zr", "2a", 0, 0, 0], ["Co", "2b", 0, 0.5, 0.3001], ["Co", "8e", 0.2465, 0.2425, 0.7843], ["Zn", "2a", 0, 0, 0.3485], ["Zn", "2a", 0, 0, 0.6712], ["Zn", "2b", 0, 0.5, 0.7496], ["Zn", "4d", 0, 0.2912, 0.5312], ["Zn", "4d", 0, 0.3433, 0.0338]], "relaxed_in": "r²SCAN", "before_relaxation": {"source": "a calculated one from the Alexandria database", "space_group": "Imm2", "cell": {"a": 4.918, "b": 8.466, "c": 8.511}, "sites": [["Zr", "2a", 0, 0, 0], ["Co", "2b", 0, 0.5, 0.3196], ["Co", "8e", 0.245, 0.2414, 0.7989], ["Zn", "2a", 0, 0, 0.353], ["Zn", "2a", 0, 0, 0.6762], ["Zn", "2b", 0, 0.5, 0.7677], ["Zn", "4d", 0, 0.2929, 0.5455], ["Zn", "4d", 0, 0.3415, 0.0514]]}}, "run_times": {"relaxation_and_ground_state": ["The learned potential PET-OMat, first guess at the structure, which DFT may not use (13 atoms): 8 s on 4 vCPUs (AMD EPYC).", "r²SCAN single point, 2 runs (13 atoms): 17 s (48 k-points, spin-polarised) and 20 s (256 k-points, light settings) on 4 vCPUs (AMD EPYC).", "r²SCAN single point, 16 runs (spin-polarised): from 13 s (13 atoms, 256 k-points, light settings) to 2.8 min (52 atoms, 160 k-points) on 16 vCPUs, summing to 16 min.", "r²SCAN relaxation, 4 runs (spin-polarised): from 32 s (13 atoms, 256 k-points, 5 steps) to 1.9 min (52 atoms, 64 k-points, 4 steps) on 16 vCPUs (AMD EPYC), summing to 4.6 min.", "r²SCAN single point with band energies (13 atoms, 640 k-points, bands at 228 k-points, spin-polarised): 75 s on 16 vCPUs (AMD EPYC).", "Together these used 5.8 vCPU-hours."]}}